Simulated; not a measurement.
{"formula": "CrFeB2", "space_group": "Amm2", "property": "magnetic moments under pressure", "method": {"name": "r²SCAN, from cells of slightly less and more volume with the shape and atoms relaxed, at 0 K", "program": "dft", "known_error": "In our tests of r²SCAN on three strongly magnetic metals, the net moment's fall with pressure was within 12% of the measured one in two of them, but three times too small in YFe₂, and in 29 crystals whose d ln m/d ln V was 1 or more, another meta-GGA found no magnetic order in half, and typically differed by a factor of two in the rest."}, "notes": ["The remaining notes are on the crystal's structure and ground state.", "r²SCAN can give a metal moments that are too large, or that the real one lacks, and can choose the wrong order."], "values": {"log_moment_slope_with_log_volume": 1.04, "hydrostatic_bulk_modulus_GPa": 282}, "structure": {"cell": {"a": 2.948, "b": 2.923, "c": 7.63}, "sites": [["Cr", "2a", 0, 0, 0], ["Fe", "2b", 0.5, 0, 0.2864], ["B", "2a", 0, 0, 0.711], ["B", "2b", 0.5, 0, 0.5752]], "relaxed_in": "r²SCAN", "starting_structure": "a calculated one from the Alexandria database"}, "ground_state": {"method": "r²SCAN", "program": "dft", "energy_above_hull_meV_per_atom": 0, "magnetic_order": "ferromagnetic"}, "notes_on_the_results": {"notes": ["With 2% less and more volume (steps of 0.02 in ln V), and the shape and atoms relaxed, in the same magnetic order, the pressure changes by +5.90 and −5.38 GPa, which is a bulk modulus of 282 GPa. Each 1% of volume changes a by 0.34%, b by 0.36% and c by 0.30%.", "The integral of the spin density's size, which is 0.82 μB per atom, changes by −1.99% when squeezed and by +2.19% when stretched, so d ln m/d ln V is 1.04. The net moment changes by −0.041 and +0.046 μB per formula unit."]}, "run_times": {"this_property": ["r²SCAN relaxation in a fixed cell, 6 runs (4 atoms, 6,318 k-points, spin-polarised): from 18 s (3 steps) to 42 s (4 steps) on 16 vCPUs, summing to 3.0 min."]}}